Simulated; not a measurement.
{"formula": "NiP3O9", "space_group": "P-1", "property": "relaxed structure and formation energy", "method": {"name": "r²SCAN+U (U = 2.4 eV on Ni)", "program": "dft", "known_error": "On oxides and halides with a U in our tests, it missed measured formation enthalpies by 0.03 eV per atom and volumes by 1% on average. Its competing phases and elements may have used any of our builds. Put on one zero, their energies agreed within 0.13 meV per atom in nine of ten, but about one magnetic run in fifty ended in another state."}, "notes": ["A learned potential took the relaxation's first steps, and DFT finished it. No distortion of lower symmetry was looked for, except any that an order of spins or orbitals brings, so the crystal may be unstable against one.", "The hull is built from a list of measured and predicted phases of these elements, in the same method. Most of those were relaxed by a learned potential and then loosely by DFT, which in a few left the potential's cell as it was.", "The energies of the metals with a U, and of O₂, F₂ and Cl₂, each have a shift that is fitted to measured formation enthalpies.", "A label such as P1 counts that element's sites, in the structure's order.", "The formation energy is relative to Ni's fitted energy, black P (measured enthalpies usually start from red P or else from white P, which lies higher) and O₂'s fitted energy.", "Its gap is called direct or indirect in the zone of the magnetic cell, which is twice as large as the crystal's primitive cell and folds its bands.", "In our tests on oxides, the gap in r²SCAN with a U missed measured ones by 0.5 eV on average, and was about as often too wide as too narrow.", "r²SCAN+U can choose the wrong magnetic order, or give one to a crystal that really has none."], "structure": {"cell": {"a": 6.505, "b": 6.957, "c": 7.311, "alpha": 75.08, "beta": 86.63, "gamma": 88.52}, "sites": [["Ni", "2i", 0.1362, 0.0878, 0.1348], ["P", "2i", 0.1272, 0.7614, 0.5449], ["P", "2i", 0.3098, 0.3866, 0.7579], ["P", "2i", 0.3548, 0.9676, 0.7777], ["O", "2i", 0.0575, 0.2415, 0.3263], ["O", "2i", 0.1123, 0.8282, 0.3367], ["O", "2i", 0.1579, 0.3405, 0.9264], ["O", "2i", 0.1739, 0.9318, 0.9207], ["O", "2i", 0.2228, 0.5378, 0.5805], ["O", "2i", 0.3106, 0.8802, 0.6042], ["O", "2i", 0.3565, 0.2032, 0.6725], ["O", "2i", 0.4399, 0.0968, 0.156], ["O", "2i", 0.4981, 0.535, 0.182]], "relaxed_in": "r²SCAN+U (U = 2.4 eV on Ni)", "before_relaxation": {"source": "a calculated one from the Alexandria database", "space_group": "P-1", "cell": {"a": 6.617, "b": 7.045, "c": 7.445, "alpha": 75.4, "beta": 86.5, "gamma": 87.96}, "sites": [["Ni", "2i", 0.1383, 0.0813, 0.1385], ["P", "2i", 0.1309, 0.7612, 0.5493], ["P", "2i", 0.309, 0.3841, 0.7632], ["P", "2i", 0.3531, 0.968, 0.78], ["O", "2i", 0.0566, 0.2341, 0.3293], ["O", "2i", 0.1207, 0.8238, 0.3428], ["O", "2i", 0.1588, 0.34, 0.93], ["O", "2i", 0.1731, 0.9322, 0.9208], ["O", "2i", 0.2191, 0.5363, 0.5895], ["O", "2i", 0.3122, 0.8767, 0.6096], ["O", "2i", 0.348, 0.2022, 0.6739], ["O", "2i", 0.4416, 0.0918, 0.1571], ["O", "2i", 0.4971, 0.5424, 0.1822]]}}, "values": {"formation_energy_eV_per_atom": -2.048, "energy_above_hull_meV_per_atom": 90, "band_gap_eV": 0.53, "gap_is_direct": false, "least_direct_gap_eV": 0.54, "density_g_per_cm3": 3.08, "volume_Å3_per_atom": 12.27, "magnetic_order": "antiferromagnetic", "kind_of_order_is_decided_in_this_method": true, "net_moment_μB_per_formula_unit": 0.0, "dimensions_of_bonding": 3, "is_polar": false, "nearest_neighbours_Å": {"P–O": 1.47, "Ni–O": 1.99}, "neighbours": {"Ni": "6 O at 1.99 to 2.12 Å [NiO₆ octahedron, angles 81 to 96°]", "P1, P2 and P3": "4 O at 1.47 to 1.62 Å", "O1, O2, O3 and O8": "1 P at 1.47 to 1.51 Å and 1 Ni at 1.99 to 2.02 Å (P–O–Ni 128 to 159°)", "O4": "1 P at 1.51 Å and 2 Ni at 2.10 and 2.12 Å", "O5, O6 and O7": "2 P at 1.57 to 1.62 Å (129 to 137° apart)", "O9": "1 P at 1.51 Å"}, "shortest_distances_of_other_pairs_Å": {"Ni–Ni": 3.21}, "lowest_mixture_of_other_formulas": [{"formula": "NiP4O11", "space_group": "P2_1/c", "share_of_atoms": 0.615, "formation_energy_eV_per_atom": -2.228, "structure_is_from": "the Materials Project"}, {"formula": "NiP2O6", "space_group": "C2/c", "share_of_atoms": 0.346, "formation_energy_eV_per_atom": -2.218, "structure_is_from": "our own calculations"}, {"formula": "O2", "share_of_atoms": 0.038}], "energy_above_that_mixture_meV_per_atom": 90}, "notes_on_the_results": {"notes": ["Through its 6 O, Ni shares an edge with 1 Ni, and corners with 6 P. Through its 4 O, P1 shares corners with 2 Ni and 2 P (P–O–P 133 to 137°). Through its 4 O, P2 shares corners with 1 Ni and 2 P (P–O–P 129 to 133°). Through its 4 O, P3 shares corners with 3 Ni and 2 P (P–O–P 129 to 137°).", "Another structure of this formula, one from the Materials Project in space group P1, lies 29 meV per atom below the crystal. That structure has a formation energy of −2.077 eV per atom and 15.1 Å³ per atom, and is listed with 13 atoms in its primitive cell. On its own mesh of k-points, that structure's gap is 0.4 eV in r²SCAN+U (a full calculation may find another magnetic order, and a gap that differs by about 1 eV).", "Occupations of the d shells' natural orbitals, out of 1 for each spin, with U = 2.4 eV on Ni: Ni, majority 1.00 × 3, 0.99 × 2 and minority 1.00 × 2, 0.91, 0.13, 0.12."]}, "run_times": {"relaxation_and_ground_state": ["The learned potential PET-OMat, first guess at the structure, which DFT may not use (26 atoms): 20 s on 4 vCPUs (AMD EPYC).", "r²SCAN+U single point, 29 runs: from 11 s (26 atoms, 72 k-points, light settings) to 65 s (52 atoms, 80 k-points, spin-polarised) on 16 vCPUs (AMD EPYC), summing to 11 min.", "r²SCAN+U search for the lowest filling of the orbitals (26 atoms, 8 k-points, spin-polarised, light settings): 94 s on 4 vCPUs (AMD EPYC).", "r²SCAN+U relaxation, 3 runs (26 atoms): from 27 s (144 k-points, 2 steps) to 52 s (64 k-points, spin-polarised, 10 steps) on 16 vCPUs, summing to 1.9 min.", "r²SCAN+U single point with band energies, 2 runs (52 atoms, 80 k-points, spin-polarised): 2.0 min (bands at 69 k-points) and 2.1 min (bands at 155 k-points) on 16 vCPUs (AMD EPYC).", "Together these used 4.7 vCPU-hours."]}}